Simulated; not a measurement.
{"formula": "Ti2FeNiSb2", "space_group": "R3m", "property": "refractive index and optical absorption", "method": {"name": "r²SCAN by independent particles, moved to HSE06's gap, without excitons, local fields, phonons or spin–orbit coupling", "program": "dft", "known_error": "In our tests on 54 crystals with direct gaps over 1.2 eV, it missed the refractive index measured below the gap by 3% on average, while Abbe numbers were about a quarter too high, and absorption near the edge was often only half the measured."}, "notes": ["If p, d or f levels of Sb form a band edge, spin–orbit coupling mixes them, which can brighten a weak or forbidden transition, though not one that parity forbids.", "The onsets share the error of HSE06's gap. In our tests on eight compounds of Cr, Fe, Co or Ni without moments, HSE06's gap was always wider than the measured one, by 0.5 to 2.3 eV, about as much as it lay above plain r²SCAN's.", "Coordinates of k are in the reciprocal axes of the conventional cell."], "caution": "The crystal's structure or ground state is in some doubt; see the notes after the results.", "values": {"refractive_index_at_long_wavelengths": 4.26, "electronic_permittivity": 18.2, "refractive_index_at_589_nm": 6.69, "refractive_index_at_589_nm_by_polarisation": {"across c": 6.68, "along c": 6.75}, "birefringence_at_long_wavelengths": 0.015, "birefringence_at_589_nm": 0.065, "abbe_number": null, "onset_of_direct_absorption_at_1_per_μm_eV": 1.7, "onset_above_band_gap_eV": 0.19, "onset_of_direct_absorption_at_10_per_μm_eV": 1.88, "direct_absorption_at_589_nm_per_μm": 37, "efficiency_of_an_ideal_solar_cell_0.5_μm_thick_by_direct_absorption_percent": 25.0}, "structure": {"cell": {"a": 4.176, "c": 20.228}, "sites": [["Ti", "3a", 0, 0, 0], ["Ti", "3a", 0, 0, 0.4927], ["Fe", "3a", 0, 0, 0.1182], ["Ni", "3a", 0, 0, 0.6221], ["Sb", "3a", 0, 0, 0.2447], ["Sb", "3a", 0, 0, 0.7483]], "relaxed_in": "r²SCAN", "starting_structure": "a calculated one from the Materials Project"}, "ground_state": {"method": "r²SCAN", "program": "dft", "energy_above_hull_meV_per_atom": 0, "magnetic_order": "none"}, "notes_on_the_results": {"notes": ["Every transition is moved up by 0.43 eV, which makes the least direct gap 1.68 eV, as in HSE06. The band gap in HSE06 is 1.51 eV, and without phonons nothing is absorbed between the two.", "The transition across r²SCAN's least direct gap, at the zone-boundary point k = (0, 0.5, 1), is weak: its Kane energy 2|p|²/m is 0.13 eV, as a mean over polarisations (0.10 across c and 0.19 along c). That is summed over the 2 transitions within about 0.03 eV of the lowest. The first transition at that point whose mean Kane energy is 1 eV or more lies 1.99 eV higher.", "The polarisations' onsets lie close together: their spread, from where one reaches 1 per μm to where all do, is 0.05 eV.", "Up to 9 eV, the mean ε₂, smoothed, has peaks of 31 at 2.3 eV and 7.2 at 8.5 eV.", "Light of 589 nm lies above the direct gap, so the index there is the real part of a complex one, which we haven't tested and which can change fast with the wavelength. The mean index doesn't rise from 656 nm to 486, where it is 6.06 and 4.87, so it has no Abbe number.", "Sunlight (AM1.5G) offers 28.6 mA/cm² above the band gap of 1.51 eV, of which a film 500 nm thick on a mirror, with no reflection at its front, absorbs 22.5 by direct transitions. With only the radiative loss of a perfect absorber with that gap, a film's efficiency would be 25.0%.", "The remaining notes are on the crystal's structure and ground state.", "Without spin–orbit coupling, a narrow gap in r²SCAN of a compound of Sb, Te, Hg or Tl can be too wide as well as too narrow."]}, "run_times": {"this_property": ["HSE06 single point with band energies (6 atoms, 196 k-points, bands at 4 k-points): 31 s on 16 vCPUs (AMD EPYC).", "r²SCAN single point with independent-particle optics, 2 runs (6 atoms, 196 k-points): 16 s (1 k-point for the optics, 29 empty bands) and 8.8 min (42 empty bands) on 4 vCPUs (AMD EPYC).", "Together these used 45 vCPU-minutes."]}}